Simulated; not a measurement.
{"formula": "RbDy(SO4)2", "space_group": "Pnna", "property": "refractive index and optical absorption", "method": {"name": "r²SCAN by independent particles, moved to HSE06's gap, without excitons, local fields, phonons or spin–orbit coupling", "program": "our DFT code", "known_error": "We have no test with 4f electrons held in the core, and in our tests on 54 other crystals with direct gaps over 1.2 eV, it missed the refractive index measured below the gap by 3% on average."}, "notes": ["The 4f electrons of Dy are held in the core, so every transition from or to them is missing, and the real crystal can absorb light below these onsets.", "The onsets share the error of HSE06's gap. In our tests on 19 crystals other than halides to which it gave over 6 eV, HSE06 missed the measured gap, mostly an edge of absorption, by 0.65 eV on average, and was usually too narrow.", "The remaining notes are on the crystal's structure and ground state.", "Dy is calculated as trivalent, with its 4f electrons held in the core, so their moment and levels are left out. Its PAW file is pslibrary's, regenerated with an added f projector that was set by agreement with VASP.", "The gap in r²SCAN is usually too narrow, but the 4f levels that are left out, above all Pr's and Tb's, can really lie inside a wide gap, and make the real one narrower still."], "caution": "The crystal's structure or ground state is in some doubt; see the notes after the results.", "structure": {"cell": {"a": 9.452, "b": 13.152, "c": 5.303}, "sites": [["Rb", "4d", 0.0778, 0.25, 0.25], ["Dy", "4c", 0.25, 0, 0.6722], ["S", "8e", 0.086, 0.5845, 0.2645], ["O", "8e", 0.0655, 0.1124, 0.7819], ["O", "8e", 0.1011, 0.0234, 0.3125], ["O", "8e", 0.153, 0.6017, 0.5126], ["O", "8e", 0.1572, 0.6446, 0.0641]], "relaxed_in": "r²SCAN", "starting_structure": "a calculated one from the Materials Project"}, "values": {"refractive_index_at_long_wavelengths": 1.63, "electronic_permittivity": 2.67, "refractive_index_at_589_nm": 1.65, "refractive_index_at_589_nm_by_polarisation": {"along a": 1.65, "along b": 1.62, "along c": 1.67}, "birefringence_at_long_wavelengths": 0.04, "birefringence_at_589_nm": 0.043, "abbe_number": 80, "onset_of_direct_absorption_at_1_per_μm_eV": 7.93, "onset_above_band_gap_eV": 0.15, "onset_of_direct_absorption_at_10_per_μm_eV": 8.26, "direct_absorption_at_589_nm_per_μm": 0, "efficiency_of_an_ideal_solar_cell_0.5_μm_thick_by_direct_absorption_percent": 0.0}, "ground_state": {"method": "r²SCAN", "program": "our DFT code", "energy_above_hull_meV_per_atom": 0, "magnetic_order_without_4f_moments": "none"}, "notes_on_the_results": {"notes": ["Every transition is moved up by 1.28 eV, which makes the least direct gap 7.78 eV, as in HSE06. That is also its band gap.", "The transition across r²SCAN's least direct gap, at Γ, is forbidden or nearly so: its Kane energy 2|p|²/m is under 0.01 eV. The first transition at that point whose mean Kane energy is 1 eV or more lies 0.67 eV higher.", "Some polarisation reaches 1 per μm at 7.92 eV, and at 8.00 eV all of them do, a spread of 0.08 eV. By axis, it is first reached at 8.00 eV along a, 7.98 eV along b and 7.92 eV along c.", "Up to 15 eV, the mean ε₂, smoothed by 0.1 eV, has peaks of 0.82 at 8.4 eV, 1.7 at 9.2 eV and 3.8 at 11.8 eV.", "The remaining notes are on the crystal's structure and ground state.", "Learned potentials relaxed some other structures of this formula and put them higher, and DFT didn't calculate them, so one may still be lower."]}, "run_times": {"this_property": ["Our DFT code, HSE06 single point with band energies (48 atoms, 8 k-points, bands at 4 k-points): 3.2 min on 32 vCPUs (AMD EPYC).", "Our DFT code, r²SCAN single point with independent-particle optics (48 atoms, 36 k-points, 18-point k-mesh for the optics, 341 bands, k·p interpolation between the k-points): 65 s on 16 vCPUs (AMD EPYC).", "Our DFT code, r²SCAN single point with independent-particle optics (48 atoms, 36 k-points, 1 k-point for the optics, 126 empty bands): 28 s on 16 vCPUs (AMD EPYC).", "Together these used 2.1 vCPU-hours."]}}